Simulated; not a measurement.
{"formula": "Rb2K2CdSb2", "space_group": "R-3m", "property": "refractive index and optical absorption", "method": {"name": "r²SCAN+rVV10 by independent particles, moved to HSE06's gap, without excitons, local fields, phonons or spin–orbit coupling", "program": "dft", "known_error": "In our tests on 54 crystals with direct gaps over 1.2 eV, it missed the refractive index measured below the gap by 3% on average, while Abbe numbers were about a quarter too high, and absorption near the edge was often only half the measured."}, "notes": ["If p, d or f levels of Sb form a band edge, spin–orbit coupling mixes them, which can brighten a weak or forbidden transition, though not one that parity forbids, and can shrink the spread between polarisations.", "The onsets share the error of HSE06's gap. In our tests on 150 semiconductors to which it gave 1 to 4 eV, HSE06 missed the measured gap by 0.3 eV on average, and was up to about 1 eV too narrow in ionic ones.", "The remaining notes are on the crystal's structure and ground state.", "Without spin–orbit coupling, a narrow gap in r²SCAN+rVV10 of a compound of Sb, Te, Hg or Tl can be too wide as well as too narrow.", "With spin–orbit coupling a gap in r²SCAN+rVV10 is usually too narrow, so it needn't be nearer the real one than the gap without."], "caution": "Some of these results are doubtful; see the notes after them.", "structure": {"cell": {"a": 6.085, "c": 30.519}, "sites": [["Rb", "6c", 0, 0, 0.2071], ["K", "6c", 0, 0, 0.3855], ["Cd", "3a", 0, 0, 0], ["Sb", "6c", 0, 0, 0.0867]], "relaxed_in": "r²SCAN+rVV10", "starting_structure": "a calculated one from the Open Quantum Materials Database"}, "values": {"refractive_index_at_long_wavelengths": 2.35, "electronic_permittivity": 5.6, "refractive_index_at_589_nm": 3.01, "refractive_index_at_589_nm_by_polarisation": {"across c": 2.53, "along c": 3.97}, "birefringence_at_long_wavelengths": 0.64, "birefringence_at_589_nm": 1.434, "abbe_number": null, "onset_of_direct_absorption_at_1_per_μm_eV": 1.91, "onset_above_band_gap_eV": 0.57, "onset_of_direct_absorption_at_10_per_μm_eV": 2.36, "direct_absorption_at_589_nm_per_μm": 3.7, "efficiency_of_an_ideal_solar_cell_0.5_μm_thick_by_direct_absorption_percent": 17.7}, "ground_state": {"method": "r²SCAN+rVV10", "program": "dft", "energy_above_hull_meV_per_atom": 22, "magnetic_order": "none"}, "notes_on_the_results": {"notes": ["Every transition is moved up by 0.29 eV, which makes the least direct gap 1.38 eV, as in HSE06. The band gap in HSE06 is 1.34 eV, and without phonons nothing is absorbed between the two.", "The transition across r²SCAN+rVV10's least direct gap, at Γ, is forbidden or nearly so: its Kane energy 2|p|²/m is under 0.01 eV. The first transition at that point whose mean Kane energy is 1 eV or more lies 0.52 eV higher.", "Direct absorption that is under 1 per μm, but can still matter in a thick piece, begins at the least direct gap of 1.38 eV.", "Some polarisation reaches 1 per μm at 1.90 eV, and at 2.21 eV all of them do, a spread of 0.32 eV. By axis, it is first reached at 1.90 eV across c and 2.21 eV along c.", "Up to 8 eV, the mean ε₂, smoothed by 0.1 eV, has peaks of 9.4 at 2.7 eV, 6.9 at 4.1 eV, 5.5 at 4.9 eV and 1.7 at 7.2 eV.", "Light of 589 nm lies above the direct gap, so the index there is the real part of a complex one, which we haven't tested and which can change fast with the wavelength. The mean index rises by 0.2179 from 656 to 486 nm, for an Abbe number of 9.2, which doesn't count, since the crystal absorbs at or near those wavelengths.", "The mean indices, the absorption, its onsets and the efficiency are from n and k averaged over the three principal polarisations, whose permittivities are the eigenvalues of the complex tensor. The electronic permittivity is the mean of those eigenvalues in the static limit, and so needn't be the mean index squared. At 589 nm the three polarisations have indices of 2.53, 2.53 and 3.97, and coefficients 4πk/λ of 5.3, 5.3 and 0.57 per μm. Where the polarisations differ much, a real film or powder can be far from their mean, depending on its grains' size and orientation.", "Sunlight (AM1.5G) offers 35.1 mA/cm² above the band gap of 1.34 eV, of which a film 500 nm thick on a mirror, with no reflection at its front, absorbs 18.8. With only the radiative loss of a perfect absorber with that gap, a film's efficiency would be 17.7%.", "Spin–orbit coupling, which is left out, narrows the least direct gap by 0.18 eV, and may move the onsets by as much. The absorption at 589 nm could then be much stronger."]}, "run_times": {"this_property": ["HSE06 single point with band energies (7 atoms, 49 k-points, bands at 4 k-points): 20 s on 16 vCPUs (AMD EPYC).", "r²SCAN+rVV10 single point with independent-particle optics (7 atoms, 64 k-points, 97 bands, k·p interpolation between the k-points): 31 s on 4 vCPUs (Intel Xeon).", "r²SCAN+rVV10 single point with independent-particle optics (7 atoms, 64 k-points, 1 k-point for the optics, 14 empty bands): 25 s on 4 vCPUs (Intel Xeon).", "Together these used 9.1 vCPU-minutes."]}}